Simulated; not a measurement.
{"formula": "K2SeBr6", "space_group": "P4/mnc", "property": "point defect", "of": {"defect": "Na on K's site"}, "method": {"name": "r²SCAN+rVV10 supercell at one k-point, searched from several starting structures in PBEsol, corrected for its size, and set against HSE06's band edges", "program": "VASP 6.6.1, with our DFT code for the band edges and the permittivity, and pydefect 0.10.1 for the correction"}, "notes": ["Charges from +2 to −2 were calculated, in a supercell of 54 atoms whose images lie 10.1 Å apart. There, at one mean-value k-point, away from Γ, VASP relaxed 17 defect structures with PBEsol, and then, with r²SCAN+rVV10, the best at each charge that the defect held. A relaxation stops, often at its first step in the second functional, once it is predicted to gain under 4 meV more in the first or 8 meV in the second, and that gain is counted. One that runs out of steps may have up to 50 meV left. The size correction (after Kumagai and Oba) uses a static permittivity of 7.9 to 10.6 by axis.", "An electron that might trap itself beside it wasn't sought. Only the nearest neighbours are listed, so longer bonds may be left out.", "The remaining notes are on the crystal's structure and ground state.", "The gap of a halide in r²SCAN+rVV10 is typically 25 to 35% too narrow, by our tests."], "caution": "Some of these results are doubtful; see the notes after them.", "values": {"stable_charges": null, "transition_levels": null, "formation_energy_with_fermi_level_at_valence_band_top_eV": null, "formation_energy_with_fermi_level_in_mid_gap_eV": null}, "structure": {"cell": {"a": 7.163, "c": 10.763}, "sites": [["K", "4d", 0, 0.5, 0.25], ["Se", "2a", 0, 0, 0], ["Br", "4e", 0, 0, 0.2403], ["Br", "8h", 0.2053, 0.2957, 0]], "relaxed_in": "r²SCAN+rVV10", "starting_structure": "a calculated one from the Materials Cloud three-dimensional crystals database, as copied in the data set Massive Atomic Diversity"}, "ground_state": {"method": "r²SCAN+rVV10", "program": "our DFT code", "energy_above_hull_meV_per_atom": 0, "magnetic_order": "none"}, "notes_on_the_results": {"notes": ["The band edges are HSE06's, by our DFT code, 2.5 eV apart. Aligned by the mean electrostatic potential, HSE06's valence-band top lies 0.24 eV below r²SCAN+rVV10's, and its conduction-band bottom 0.23 eV above r²SCAN+rVV10's, whose gap is 2.01 eV with the supercell's settings. Unless it is said below, a deep level stays put while those edges move, so its depth changes by that edge's shift.", "The defect's levels aren't settled, since at a charge of −2 the whole cell rearranged. Started from the same rearrangement, the perfect supercell gains nothing that matters in PBEsol, so the rearrangement is the defect's own, and reaches too far for this cell.", "The study goes on without counting those runs of the defect, so none of the numbers below is settled. That leaves no calculated state at a charge of −2, though one there may be stable. It may lie far lower, so any formation energy below may be far too high, and any charge beyond those that were calculated is a guess. As the Fermi level rises through the gap, the defect's charge goes from +1 to 0, then −1. (+1/0) lies 0.53 eV above the valence-band top and 1.94 eV below the conduction-band bottom: its hole traps itself on a pair of Br that were 3.62 Å apart. That comes from the closed shell's own orbital, counted from the band edge, which avoids the self-interaction that spreads such a carrier. This level moves with that edge, so HSE06's shift is no part of its depth. This study doesn't try the perfect crystal, which may trap a hole as deeply by itself. (0/−1) lies 2.22 eV above the valence-band top and 0.25 eV below the conduction-band bottom.", "At a charge of 0, it has 7 Br at 3.00 to 3.93 Å, where K had 12 Br at 3.40 to 4.02 Å (of which 5 Br are now 3.78 to 4.84 Å away), and lies 0.8 Å off the site. At a charge of −1, with one unpaired electron and 92% of the atoms' spin on one Se and two Br, it has 7 Br at 2.95 to 3.84 Å, where K had 12 Br at 3.40 to 4.02 Å (of which 5 Br are now 3.60 to 4.95 Å away), and lies 0.9 Å off the site. At a charge of +1 the defect has the trapped hole. It is shared by two Br, which close from 3.62 to 2.97 Å and hold 47% and 42% of its orbital. Two other bonds of 2.56 Å, each between one Br and one Se, lengthen by between 0.15 and 0.25 Å.", "Formation energy, not settled: 0.50 eV with the Fermi level in mid-gap (−0.03 eV at the valence-band top and 0.25 eV at the conduction-band bottom), with chemical potentials, counted from the elements at 0 K, of −3.30 eV for Na and −3.66 eV for K, in equilibrium with elemental Se, solid KBr from the Materials Project and solid NaBr from the Materials Project. By these energies the crystal can't form from Br₂ at 1000 K and 1 bar (−1.08 eV for Br), so the growth that needs the least of that gas is taken, whether or not it is the best. Where the energy is below zero, the defect would form until it had moved the Fermi level.", "At a charge of +1 the defect can capture an electron from the conduction-band bottom, which frees 1.94 eV. Its luminescence isn't settled, since its levels aren't, so these numbers are only for information. The atoms then move, by 16.3 amu^½ Å in mass-weighted distance, and give 1.19 eV to phonons, so the emission peaks at 0.75 eV. Of that relaxation, 0.17 eV is the correction for the cell's size, mostly for the ions' polarisation beyond it. The motion and its forces are only those within the cell. By the forces that set off that motion, the phonons' mean energy is 19 meV, and so the Huang–Rhys factor is 64. That makes the band 0.35 eV wide at half its height in the cold, and 0.60 eV at 300 K. The two states' parabolas cross 0.12 eV up, which is the classical barrier to capture without light. Any error in HSE06's gap passes into these energies.", "At a charge of −2 at least one starting structure didn't settle, or rearranged the whole cell, and is left out.", "These further numbers aren't settled. A state at a charge of −2 isn't counted, since the whole cell rearranged. If it is counted, then by r²SCAN+rVV10's own states, at 0, −1 and −2, without the trapped one, (0/−2) lies 0.32 eV below the conduction-band bottom.", "Another form of this crystal is 2 meV per atom lower, so this one may be unstable to a distortion that this supercell can't hold."], "on_the_method": {"known_error": "This sort of defect wasn't checked systematically, but donors' levels deeper than 0.1 eV were 0.4 eV from measured ones on average, and anion vacancies' 0.6 eV; formation energies were 0.5 eV off for Schottky and Frenkel pairs, nearly all in halides, and a like calculation of neutral oxygen vacancies was 0.8 eV off."}}, "run_times": {"this_property": ["Our DFT code, r²SCAN single point, 2 runs (18 atoms): 12 s (36 k-points) and 15 s (72 k-points) on 4 vCPUs (AMD EPYC).", "Our DFT code, r²SCAN single point with band energies (18 atoms, 36 k-points, bands at 30 k-points): 11 s on 16 vCPUs (AMD EPYC).", "Our DFT code, r²SCAN single point with band energies (18 atoms, 36 k-points, bands at 13 k-points): 17 s on 4 vCPUs (AMD EPYC).", "Our DFT code, HSE06 single point (18 atoms, 32 k-points): 50 s on 32 vCPUs (Intel Xeon).", "Our DFT code, r²SCAN single point with band energies (18 atoms, 32 k-points, bands at 4 k-points): 13 s on 4 vCPUs (Intel Xeon).", "Our DFT code, r²SCAN DFPT Γ-point phonons, permittivity and Born charges with their ground state (18 atoms, 36 k-points, further k-points of its own for the field's response): 88 s on 16 vCPUs (Intel Xeon).", "pydefect, finite-size charge corrections, 32 runs: 2 to 5 s each on 4 vCPUs (AMD EPYC), summing to 79 s.", "Its runs, timed or not, include those on the perfect crystal, and any on an element, but not those behind its hull of competing phases."]}}